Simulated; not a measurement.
{"formula": "LiTiF5", "space_group": "C2/c", "property": "point defect", "of": {"defect": "Pm on Li's site"}, "method": {"name": "DD-RSH-CAM supercell at one k-point, with the atoms held where r²SCAN left them after a search in PBEsol, and corrected for its size, with the 4f electrons of Pm held in the core, as many as Pm³⁺ has", "program": "VASP 6.6.1, with our DFT code for the band gap and the permittivities, and pydefect 0.10.1 for the correction", "known_error": "This sort of defect wasn't checked systematically, but donors' levels deeper than 0.1 eV were 0.4 eV from measured ones on average, and anion vacancies' 0.2 eV; any level at which the 4f shell of Pm gains or loses an electron is missing, and so is any charge that needs one."}, "notes": ["Charges from +2 to 0 were calculated, in a supercell of 70 atoms whose images lie 10.1 Å apart. There, at one mean-value k-point, away from Γ, VASP relaxed ten defect structures with PBEsol, and then, with r²SCAN, the best at each charge that the defect held. A relaxation stops, often at its first step in the second functional, once it is predicted to gain under 4 meV more in the first or 8 meV in the second, and that gain is counted. One that runs out of steps may have up to 50 meV left. The size correction (after Kumagai and Oba) uses a static permittivity of 5 to 26 by axis.", "VASP then ran DD-RSH-CAM on three of the defect's structures and on the perfect cell, with the atoms held. Those are the states that were stable in r²SCAN or might become so, and the hybrid hasn't tested any other charge. The valence-band top is the perfect cell's highest level, moved by r²SCAN's step from its k-point to the true top, and the gap of 10.8 eV is DD-RSH-CAM's by our DFT code. DD-RSH-CAM's share of exact exchange falls from 100% at short range to 44% at long range, which is the inverse of the crystal's electronic permittivity, and is half way between at 0.4 Å. Where a band edge is made of d levels whose shell isn't full, DD-RSH-CAM's gap can be far too wide: by 1 to 3 eV in the monoxides from MnO to NiO (Liu et al., 2020, J. Phys.: Condens. Matter 32, 015502). In our tests it is 0.7 eV too wide in TiO₂, whose shell is empty, and in LiCoO₂, whose cobalt has no moment, it is 6.5 eV where HSE06 gives 4.2.", "The remaining notes are on the crystal's structure and ground state.", "The gap of a halide in r²SCAN is typically 25 to 35% too narrow, by our tests."], "caution": "Some of these results are doubtful; see the notes after them.", "structure": {"cell": {"a": 8.129, "b": 6.733, "c": 7.559, "beta": 118.66}, "sites": [["Li", "4e", 0, 0.4414, 0.25], ["Ti", "4a", 0, 0, 0], ["F", "4e", 0, 0.9296, 0.25], ["F", "8f", 0.0299, 0.2632, 0.4564], ["F", "8f", 0.2445, 0.4653, 0.861]], "relaxed_in": "r²SCAN", "starting_structure": "a calculated one from the Alexandria database"}, "values": {"stable_charges": null, "transition_levels": null}, "ground_state": {"method": "r²SCAN", "program": "our DFT code", "energy_above_hull_meV_per_atom": 12, "magnetic_order": "none"}, "notes_on_the_results": {"notes": ["Its levels in DD-RSH-CAM aren't settled, since not every run finished soundly.", "Counting from the valence-band top, the study from r²SCAN's energies, in HSE06's gap of 6.4 eV, has (+2/+1) at 5.10 eV; (+1/0) not settled. That puts (+2/+1) 1.27 eV below HSE06's conduction-band bottom.", "These further numbers aren't settled. By DD-RSH-CAM's own states, at +2 and +1, (+2/+1) lies 3.17 eV below the conduction-band bottom."]}, "run_times": {"this_property": ["Our DFT code, r²SCAN DFPT permittivity and Born charges with their ground state (14 atoms, 63 k-points, further k-points of its own for the field's response): 8 s on 16 vCPUs (AMD EPYC).", "Our DFT code, RPA@r²SCAN dielectric matrix at one q-point with its ground state (14 atoms, 3 k-points, 757 empty bands, 150 eV screening cutoff): 10 s on 16 vCPUs (Intel Xeon).", "Our DFT code, DD-RSH-CAM single point (14 atoms, 32 k-points): 43 s on 16 vCPUs (AMD EPYC).", "Our DFT code, DD-RSH-CAM's screened stand-in single point with band energies (14 atoms, 32 k-points, bands at 1 k-point): 51 s on 16 vCPUs (Intel Xeon).", "Our DFT code, r²SCAN single point (14 atoms, 63 k-points): 12 s on 4 vCPUs (Intel Xeon).", "Our DFT code, HSE06 single point with band energies (14 atoms, 32 k-points, bands at 1 k-point): 27 s on 16 vCPUs (Intel Xeon).", "Our DFT code, r²SCAN single point with band energies (14 atoms, 128 k-points, bands at 4 k-points): 10 s on 4 vCPUs (Intel Xeon).", "Our DFT code, r²SCAN DFPT Γ-point phonons, permittivity and Born charges with their ground state (14 atoms, 63 k-points, further k-points of its own for the field's response): 40 s on 16 vCPUs (Intel Xeon).", "pydefect, finite-size charge corrections, 9 runs: 2 s each on 4 vCPUs, summing to 18 s.", "Its runs, timed or not, include those on the perfect crystal, and the semilocal search for the defect's structures."]}}